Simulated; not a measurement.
{"formula": "Ba2TiNbO6", "space_group": "Fm-3m", "property": "magnetic ground state among collinear orders", "method": {"name": "r²SCAN+U (U = 1.4 eV on Ti)", "program": "dft", "known_error": "On oxides and halides with a U in our tests, it told rightly whether a magnet has a net moment or is an antiferromagnet in 158 of 184, missed measured ordered moments by 0.3 μB on average, and gave an order to 10 of 11 that really have none. Its competing phases and elements may have used any of our builds. Put on one zero, their energies agreed within 0.13 meV per atom in nine of ten, but about one magnetic run in fifty ended in another state."}, "notes": ["The moments are spins alone, and a site's is that within a sphere whose radius is about 0.4 of its atom's shortest bond.", "The polarisation is averaged over about 0.1 eV."], "caution": "Some of these results are doubtful; see the notes after them.", "structure": {"cell": {"a": 8.102}, "sites": [["Ba", "8c", 0.25, 0.25, 0.25], ["Ti", "4a", 0, 0, 0], ["Nb", "4b", 0.5, 0.5, 0.5], ["O", "24e", 0.2493, 0, 0]], "relaxed_in": "r²SCAN+U (U = 1.4 eV on Ti)", "starting_structure": "a calculated one from the Alexandria database"}, "values": {"magnetic_order": "ferromagnetic", "kind_of_order_is_decided_in_this_method": true, "net_moment_μB_per_formula_unit": 0.55, "magnetisation_T": 0.048, "site_moments_μB": {"Ti": 0.24, "Nb": 0.12}, "spin_polarisation_at_fermi_level_percent": 12, "list_of_orders": [{"order": "parallel spins", "energy_meV_per_magnetic_atom": -22}, {"order": "no moments", "energy_meV_per_magnetic_atom": 0}]}, "ground_state": {"method": "r²SCAN+U", "program": "dft", "energy_above_hull_meV_per_atom": 0}, "notes_on_the_results": {"notes": ["By their coarse meshes of k-points, the list's energies can be several meV off.", "In r²SCAN the crystal comes out with no moments instead.", "This is the lowest state found from six collinear starts. The list's distances and energies, per Ti, are from rougher runs with fewer k-points, on the structure relaxed from parallel spins. With the full k-points, the best other state lies 9.8 meV per Ti higher. Relaxing the crystal in its magnetic order failed or led to another order, so its structure is not its own minimum.", "The electrons with a U may settle in several states, and this is the lowest that a search found in this cell.", "The crystal comes out as a metal with its U, which suits insulators: a U favours moments, and an order of charges or orbitals that would open a gap can be missed."]}}